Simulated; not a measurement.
{"formula": "FeRuP", "space_group": "Pnma", "property": "Bader charges", "method": {"name": "r²SCAN, with Bader's analysis of the density", "program": "our DFT code", "known_error": "In our tests on over 100 crystals, our DFT code's and VASP's mean charges of an element differed by 0.01 e in the median, and by about 0.3 e at most, in perchlorates, where our DFT code's match a calculation with all the electrons."}, "notes": ["A Bader charge is not an oxidation state: in a salt it's usually smaller, and in an alloy it also counts how the atoms share the space.", "Our own script averages the atoms' charges, and gives any maximum of the density on a bond between two like atoms of a non-metal or metalloid to those atoms.", "Electrons between the atoms, as in an electride, count as an atom's unless the density has a maximum there.", "The remaining notes are on the crystal's structure and ground state.", "r²SCAN puts the magnetic metals Cr, Fe and Co too low in energy beside many of their compounds, so one that has been made can seem unstable, most of all where that element is among its competing phases.", "r²SCAN can give a metal moments that are too large, or that the real one lacks, and can choose the wrong order."], "caution": "The crystal's structure or ground state is in some doubt; see the notes after the results.", "values": {"mean_charges_e": {"Fe": 0.4, "Ru": 0.08, "P": -0.49}, "mean_basin_volumes_Å3": {"Fe": 9.3, "Ru": 13.8, "P": 12.3}}, "structure": {"cell": {"a": 5.712, "b": 3.748, "c": 6.612}, "sites": [["Fe", "4c", 0.1401, 0.25, 0.0683], ["Ru", "4c", 0.0173, 0.25, 0.6676], ["P", "4c", 0.2577, 0.25, 0.3846]], "relaxed_in": "r²SCAN", "starting_structure": "a calculated one from the Open Quantum Materials Database"}, "ground_state": {"method": "r²SCAN", "program": "our DFT code", "energy_above_hull_meV_per_atom": 33, "magnetic_order": "antiferromagnetic"}, "notes_on_the_results": {"notes": ["The remaining notes are on the crystal's structure and ground state.", "In its magnetic order, a distortion strains the crystal by up to 0.7% and shifts atoms by up to 0.01 Å, which is averaged out in the structure that is given."]}, "run_times": {"this_property": ["Our DFT code, r²SCAN single point with Bader charges (24 atoms, 360 k-points, spin-polarised): 2.6 min on 16 vCPUs (AMD EPYC)."]}}